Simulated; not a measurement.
{"series": "Dopants on 3.12% of the Al sites of AlP (7.6×10²⁰ cm⁻³)", "what_changes": "the dopant", "about": "These values are gathered from the members' own records, and the series may have further members that aren't given here. A pair of members is compared in the methods that have both. The methods disagree on it if two put it in opposite orders, each by more than any stated margin, and it's otherwise too close to tell if one is within that margin. Signs are counted likewise. A percentage is null where the mean size is within the margin. Agreement between methods doesn't show that they're right.", "quantities": [{"quantity": "free electrons for each dopant, with holes negative", "methods_and_checks": ["Plane-wave PAW calculations in VASP 6.6.1 (our patched build) of ordered supercells with the undoped lattice, on r²SCAN's structures (with rVV10 in a layered host), with no spin–orbit coupling. Our own script unfolds their bands onto the host's."], "members": [{"member": "Be", "HSE06": -1.0, "r²SCAN": -1.0, "TASK": -1.0, "LAK": -1.0}, {"member": "C", "note": "In HSE06, r²SCAN, TASK and LAK it has a moment. In HSE06, TASK and LAK other states lie between the host's edges, so the cell's own gap is narrower.", "HSE06": 0.0, "r²SCAN": 0.0, "TASK": 0.0, "LAK": 0.0}, {"member": "Mg", "HSE06": -1.0, "r²SCAN": -1.0, "TASK": -1.0, "LAK": -1.0}, {"member": "Si", "HSE06": 1.0, "r²SCAN": 1.0, "TASK": 1.0, "LAK": 1.0}, {"member": "Zn", "HSE06": -1.0, "r²SCAN": -1.0, "TASK": -1.0, "LAK": -1.0}, {"member": "Ge", "note": "In HSE06, TASK and LAK it has a moment. In TASK and LAK its own states pin the Fermi level, so its carriers are a rough estimate, which is very sensitive to its bonds and the k-mesh. In HSE06 and r²SCAN its carriers are neither clearly free nor clearly bound.", "TASK": 0.17, "LAK": 0.24}, {"member": "Cd", "note": "In LAK its carriers are neither clearly free nor clearly bound. In LAK a band edge isn't well defined. In HSE06, r²SCAN and TASK it mixes so much with the band that its mass is rough.", "HSE06": -1.0, "r²SCAN": -1.0, "TASK": -1.0}, {"member": "Sn", "HSE06": 1.0, "r²SCAN": 1.0, "TASK": 1.0, "LAK": 1.0}], "agreement": {"margin": 0.15, "all methods": {"on_each_member's_sign": {"agree": 7, "disagree": 0, "too_close_to_tell": 1}, "on_each_pair's_order": {"agree": 20, "disagree": 0, "too_close_to_tell": 7}}, "HSE06 against TASK": {"on_each_member's_sign": {"agree": 6, "disagree": 0, "too_close_to_tell": 1}, "on_each_pair's_order": {"agree": 14, "disagree": 0, "too_close_to_tell": 7}, "mean_difference": 0.0, "mean_absolute_difference_as_percent_of_the_mean_size": 0.0, "mean_absolute_difference_in_changes_between_members_as_percent_of_their_mean_size": 0.0}, "r²SCAN against TASK": {"on_each_member's_sign": {"agree": 6, "disagree": 0, "too_close_to_tell": 1}, "on_each_pair's_order": {"agree": 14, "disagree": 0, "too_close_to_tell": 7}, "mean_difference": 0.0, "mean_absolute_difference_as_percent_of_the_mean_size": 0.0, "mean_absolute_difference_in_changes_between_members_as_percent_of_their_mean_size": 0.0}, "LAK against TASK": {"on_each_member's_sign": {"agree": 6, "disagree": 0, "too_close_to_tell": 1}, "on_each_pair's_order": {"agree": 17, "disagree": 0, "too_close_to_tell": 4}, "mean_difference": 0.01, "mean_absolute_difference_as_percent_of_the_mean_size": 1.4, "mean_absolute_difference_in_changes_between_members_as_percent_of_their_mean_size": 1.9}}}, {"quantity": "the change in the gap between the host's band edges, at the undoped lattice, in eV", "methods_and_checks": ["Plane-wave PAW calculations in VASP 6.6.1 (our patched build) of ordered supercells with the undoped lattice, on r²SCAN's structures (with rVV10 in a layered host), with no spin–orbit coupling. Our own script unfolds their bands onto the host's. None of these functionals has the carriers' dynamical screening, which narrows a real doped crystal's gap, and only the hybrid has part of their exchange. The gap's narrowing by carriers missed our check: for Si in β-Ga₂O₃ and Zn in GaAs, HSE06 gave only about 12% of that inferred from measurements, and the meta-GGAs about 5%. For 11 isovalent dopants in tetrahedral hosts and In₂O₃, HSE06's change of gap, with the lattice free, always had the measured sign, and a median error of 0.02 eV, or 18% (15 to 34% in the meta-GGAs). It missed our check on the differences between one host's dopants. The array's shape matters. For 147 dopants in two shapes of cell, scaled to one concentration, r²SCAN's change of gap differed by a median of 0.012 eV (28% of it), and for one in ten by over 0.04 eV, or more than its own size. The edges are the host's own, at Γ and at X, and each is the mean of any states that the dopant splits, at one k-point of the cell. Its own states, a split-off one or another valley may lie further into the gap."], "members": [{"member": "Be", "HSE06": -0.04, "r²SCAN": -0.017, "TASK": -0.023, "LAK": -0.022}, {"member": "C", "note": "In HSE06, r²SCAN, TASK and LAK it has a moment. In HSE06, TASK and LAK other states lie between the host's edges, so the cell's own gap is narrower.", "HSE06": -0.026, "r²SCAN": -0.03, "TASK": -0.046, "LAK": -0.04}, {"member": "Mg", "HSE06": -0.057, "r²SCAN": -0.034, "TASK": -0.034, "LAK": -0.041}, {"member": "Si", "HSE06": -0.043, "r²SCAN": -0.025, "TASK": -0.066, "LAK": -0.03}, {"member": "Zn", "HSE06": -0.073, "r²SCAN": -0.054, "TASK": -0.062, "LAK": -0.067}, {"member": "Ge", "note": "In HSE06, TASK and LAK it has a moment. In TASK and LAK its own states pin the Fermi level, so its carriers are a rough estimate, which is very sensitive to its bonds and the k-mesh. In HSE06 and r²SCAN its carriers are neither clearly free nor clearly bound.", "HSE06": -0.012, "r²SCAN": -0.008, "TASK": -0.019, "LAK": -0.009}, {"member": "Cd", "note": "In LAK its carriers are neither clearly free nor clearly bound. In LAK a band edge isn't well defined. In HSE06, r²SCAN and TASK it mixes so much with the band that its mass is rough.", "HSE06": -0.127, "r²SCAN": -0.103, "TASK": -0.113}, {"member": "Sn", "HSE06": -0.038, "r²SCAN": -0.017, "TASK": -0.045, "LAK": -0.017}], "agreement": {"margin": 0.01, "all methods": {"on_each_member's_sign": {"agree": 7, "disagree": 0, "too_close_to_tell": 1}, "on_each_pair's_order": {"agree": 16, "disagree": 5, "too_close_to_tell": 7}}, "r²SCAN against HSE06": {"on_each_member's_sign": {"agree": 7, "disagree": 0, "too_close_to_tell": 1}, "on_each_pair's_order": {"agree": 18, "disagree": 2, "too_close_to_tell": 8}, "mean_difference": 0.016, "mean_absolute_difference_as_percent_of_the_mean_size": 32.7, "mean_absolute_difference_in_changes_between_members_as_percent_of_their_mean_size": 28.0}, "TASK against HSE06": {"on_each_member's_sign": {"agree": 8, "disagree": 0}, "on_each_pair's_order": {"agree": 18, "disagree": 4, "too_close_to_tell": 6}, "mean_difference": 0.001, "mean_absolute_difference_as_percent_of_the_mean_size": 29.3, "mean_absolute_difference_in_changes_between_members_as_percent_of_their_mean_size": 53.5}, "LAK against HSE06": {"on_each_member's_sign": {"agree": 6, "disagree": 0, "too_close_to_tell": 1}, "on_each_pair's_order": {"agree": 13, "disagree": 2, "too_close_to_tell": 6}, "mean_difference": 0.009, "mean_absolute_difference_as_percent_of_the_mean_size": 31.5, "mean_absolute_difference_in_changes_between_members_as_percent_of_their_mean_size": 58.0}}}, {"quantity": "the change in the gap once the lattice is free, in eV", "methods_and_checks": ["Plane-wave PAW calculations in VASP 6.6.1 (our patched build) of ordered supercells with the undoped lattice, on r²SCAN's structures (with rVV10 in a layered host), with no spin–orbit coupling. Our own script unfolds their bands onto the host's. None of these functionals has the carriers' dynamical screening, which narrows a real doped crystal's gap, and only the hybrid has part of their exchange. The gap's narrowing by carriers missed our check: for Si in β-Ga₂O₃ and Zn in GaAs, HSE06 gave only about 12% of that inferred from measurements, and the meta-GGAs about 5%. For 11 isovalent dopants in tetrahedral hosts and In₂O₃, HSE06's change of gap, with the lattice free, always had the measured sign, and a median error of 0.02 eV, or 18% (15 to 34% in the meta-GGAs). It missed our check on the differences between one host's dopants. The array's shape matters. For 147 dopants in two shapes of cell, scaled to one concentration, r²SCAN's change of gap differed by a median of 0.012 eV (28% of it), and for one in ten by over 0.04 eV, or more than its own size. The edges are the host's own, at Γ and at X, and each is the mean of any states that the dopant splits, at one k-point of the cell. Its own states, a split-off one or another valley may lie further into the gap. To that is added the undoped host's change of gap, in r²SCAN, under the strain that would free the doped cell."], "members": [{"member": "Be", "HSE06": -0.054, "r²SCAN": -0.03, "TASK": -0.037, "LAK": -0.035}, {"member": "C", "note": "In HSE06, r²SCAN, TASK and LAK it has a moment. In HSE06, TASK and LAK other states lie between the host's edges, so the cell's own gap is narrower.", "HSE06": -0.057, "r²SCAN": -0.061, "TASK": -0.078, "LAK": -0.071}, {"member": "Mg", "HSE06": -0.047, "r²SCAN": -0.025, "TASK": -0.025, "LAK": -0.032}, {"member": "Si", "HSE06": -0.053, "r²SCAN": -0.036, "TASK": -0.076, "LAK": -0.04}, {"member": "Zn", "HSE06": -0.074, "r²SCAN": -0.055, "TASK": -0.063, "LAK": -0.067}, {"member": "Ge", "note": "In HSE06, TASK and LAK it has a moment. In TASK and LAK its own states pin the Fermi level, so its carriers are a rough estimate, which is very sensitive to its bonds and the k-mesh. In HSE06 and r²SCAN its carriers are neither clearly free nor clearly bound.", "HSE06": -0.013, "r²SCAN": -0.009, "TASK": -0.02, "LAK": -0.01}, {"member": "Cd", "note": "In LAK its carriers are neither clearly free nor clearly bound. In LAK a band edge isn't well defined. In HSE06, r²SCAN and TASK it mixes so much with the band that its mass is rough.", "HSE06": -0.115, "r²SCAN": -0.091, "TASK": -0.101}, {"member": "Sn", "HSE06": -0.03, "r²SCAN": -0.009, "TASK": -0.037, "LAK": -0.009}], "agreement": {"margin": 0.01, "all methods": {"on_each_member's_sign": {"agree": 6, "disagree": 0, "too_close_to_tell": 2}, "on_each_pair's_order": {"agree": 16, "disagree": 3, "too_close_to_tell": 9}}, "r²SCAN against HSE06": {"on_each_member's_sign": {"agree": 6, "disagree": 0, "too_close_to_tell": 2}, "on_each_pair's_order": {"agree": 20, "disagree": 0, "too_close_to_tell": 8}, "mean_difference": 0.0159, "mean_absolute_difference_as_percent_of_the_mean_size": 30.5, "mean_absolute_difference_in_changes_between_members_as_percent_of_their_mean_size": 32.4}, "TASK against HSE06": {"on_each_member's_sign": {"agree": 8, "disagree": 0}, "on_each_pair's_order": {"agree": 17, "disagree": 3, "too_close_to_tell": 8}, "mean_difference": 0.00075, "mean_absolute_difference_as_percent_of_the_mean_size": 27.5, "mean_absolute_difference_in_changes_between_members_as_percent_of_their_mean_size": 60.7}, "LAK against HSE06": {"on_each_member's_sign": {"agree": 5, "disagree": 0, "too_close_to_tell": 2}, "on_each_pair's_order": {"agree": 13, "disagree": 0, "too_close_to_tell": 8}, "mean_difference": 0.00914, "mean_absolute_difference_as_percent_of_the_mean_size": 28.0, "mean_absolute_difference_in_changes_between_members_as_percent_of_their_mean_size": 59.4}}}, {"quantity": "the Fermi level's depth into the valence band, in eV", "methods_and_checks": ["Plane-wave PAW calculations in VASP 6.6.1 (our patched build) of ordered supercells with the undoped lattice, on r²SCAN's structures (with rVV10 in a layered host), with no spin–orbit coupling. Our own script unfolds their bands onto the host's. The rise of the absorption edge, or of the Fermi level over the valence edge, missed our check: for 10 donors in oxides and GaN, HSE06's was always above the measured one, by a median of 0.24 eV, or 82%, and the meta-GGAs' by 0.23 to 0.29 eV. It had the right order in 39 of the 41 pairs of one lab's samples that differ by over 0.05 eV. Between two shapes of cell, for 120 donors and acceptors in r²SCAN, the dopant's effect on the Fermi level differed by a median of 0.006 eV (2% of its depth), and for one in ten by over 0.04 eV (9%). Its effect on the mass differed by under 4% of the mass for nine in ten."], "members": [{"member": "Be", "HSE06": 0.136, "r²SCAN": 0.126, "TASK": 0.129, "LAK": 0.125}, {"member": "Mg", "HSE06": 0.116, "r²SCAN": 0.107, "TASK": 0.109, "LAK": 0.105}, {"member": "Zn", "HSE06": 0.124, "r²SCAN": 0.115, "TASK": 0.116, "LAK": 0.111}, {"member": "Cd", "note": "In LAK its carriers are neither clearly free nor clearly bound. In LAK a band edge isn't well defined. In HSE06, r²SCAN and TASK it mixes so much with the band that its mass is rough.", "HSE06": 0.109, "r²SCAN": 0.103, "TASK": 0.103}], "agreement": {"margin": 0.03, "all methods": {"on_each_member's_sign": {"agree": 4, "disagree": 0}, "on_each_pair's_order": {"agree": 0, "disagree": 0, "too_close_to_tell": 6}}, "r²SCAN against HSE06": {"on_each_member's_sign": {"agree": 4, "disagree": 0}, "on_each_pair's_order": {"agree": 0, "disagree": 0, "too_close_to_tell": 6}, "mean_difference": -0.0085, "mean_absolute_difference_as_percent_of_the_mean_size": 7.0, "mean_absolute_difference_in_changes_between_members_as_percent_of_their_mean_size": null}, "TASK against HSE06": {"on_each_member's_sign": {"agree": 4, "disagree": 0}, "on_each_pair's_order": {"agree": 0, "disagree": 0, "too_close_to_tell": 6}, "mean_difference": -0.007, "mean_absolute_difference_as_percent_of_the_mean_size": 5.8, "mean_absolute_difference_in_changes_between_members_as_percent_of_their_mean_size": null}, "LAK against HSE06": {"on_each_member's_sign": {"agree": 3, "disagree": 0}, "on_each_pair's_order": {"agree": 0, "disagree": 0, "too_close_to_tell": 3}, "mean_difference": -0.0117, "mean_absolute_difference_as_percent_of_the_mean_size": 9.3, "mean_absolute_difference_in_changes_between_members_as_percent_of_their_mean_size": null}}}, {"quantity": "the holes' optical mass, in free electron masses", "methods_and_checks": ["Plane-wave PAW calculations in VASP 6.6.1 (our patched build) of ordered supercells with the undoped lattice, on r²SCAN's structures (with rVV10 in a layered host), with no spin–orbit coupling. Our own script unfolds their bands onto the host's. The masses missed our check against measured plasma energies: for 10 pairs of host and dopant, HSE06's median error was 32%, and the meta-GGAs' 19 to 34%. In HSE06, Mo in In₂O₃ got no mass, and counts as a miss. P in Ge was within 1%, Sn in In₂O₃ about 10% too light, C in GaAs 45% too heavy, and Nb in SrTiO₃ 65% too light. Two labs' masses for Al in ZnO themselves differ by a factor of 1.8. Between two shapes of cell, for 120 donors and acceptors in r²SCAN, the dopant's effect on the Fermi level differed by a median of 0.006 eV (2% of its depth), and for one in ten by over 0.04 eV (9%). Its effect on the mass differed by under 4% of the mass for nine in ten."], "members": [{"member": "Be", "HSE06": 0.603, "r²SCAN": 0.635, "TASK": 0.626, "LAK": 0.665}, {"member": "Mg", "HSE06": 0.642, "r²SCAN": 0.68, "TASK": 0.672, "LAK": 0.717}, {"member": "Zn", "HSE06": 0.609, "r²SCAN": 0.644, "TASK": 0.638, "LAK": 0.68}, {"member": "Cd", "note": "In LAK its carriers are neither clearly free nor clearly bound. In LAK a band edge isn't well defined. In HSE06, r²SCAN and TASK it mixes so much with the band that its mass is rough.", "HSE06": 0.635, "r²SCAN": 0.671, "TASK": 0.667}], "agreement": {"margin": 0.05, "all methods": {"on_each_member's_sign": {"agree": 4, "disagree": 0}, "on_each_pair's_order": {"agree": 0, "disagree": 0, "too_close_to_tell": 6}}, "r²SCAN against HSE06": {"on_each_member's_sign": {"agree": 4, "disagree": 0}, "on_each_pair's_order": {"agree": 0, "disagree": 0, "too_close_to_tell": 6}, "mean_difference": 0.0353, "mean_absolute_difference_as_percent_of_the_mean_size": 5.7, "mean_absolute_difference_in_changes_between_members_as_percent_of_their_mean_size": null}, "TASK against HSE06": {"on_each_member's_sign": {"agree": 4, "disagree": 0}, "on_each_pair's_order": {"agree": 0, "disagree": 0, "too_close_to_tell": 6}, "mean_difference": 0.0285, "mean_absolute_difference_as_percent_of_the_mean_size": 4.6, "mean_absolute_difference_in_changes_between_members_as_percent_of_their_mean_size": null}, "LAK against HSE06": {"on_each_member's_sign": {"agree": 3, "disagree": 0}, "on_each_pair's_order": {"agree": 0, "disagree": 0, "too_close_to_tell": 3}, "mean_difference": 0.0693, "mean_absolute_difference_as_percent_of_the_mean_size": 11.2, "mean_absolute_difference_in_changes_between_members_as_percent_of_their_mean_size": null}}}, {"quantity": "the holes' optical mass over that of the undoped host's rigid bands with as many, less one, in %", "methods_and_checks": ["Plane-wave PAW calculations in VASP 6.6.1 (our patched build) of ordered supercells with the undoped lattice, on r²SCAN's structures (with rVV10 in a layered host), with no spin–orbit coupling. Our own script unfolds their bands onto the host's. Between two shapes of cell, for 120 donors and acceptors in r²SCAN, the dopant's effect on the Fermi level differed by a median of 0.006 eV (2% of its depth), and for one in ten by over 0.04 eV (9%). Its effect on the mass differed by under 4% of the mass for nine in ten."], "members": [{"member": "Be", "HSE06": 0.0, "r²SCAN": 1.0, "TASK": 1.0, "LAK": 1.0}, {"member": "Mg", "HSE06": 6.0, "r²SCAN": 8.0, "TASK": 8.0, "LAK": 9.0}, {"member": "Zn", "HSE06": 1.0, "r²SCAN": 2.0, "TASK": 3.0, "LAK": 3.0}, {"member": "Cd", "note": "In LAK its carriers are neither clearly free nor clearly bound. In LAK a band edge isn't well defined. In HSE06, r²SCAN and TASK it mixes so much with the band that its mass is rough.", "HSE06": 5.0, "r²SCAN": 6.0, "TASK": 7.0}], "agreement": {"margin": 8.0, "all methods": {"on_each_member's_sign": {"agree": 0, "disagree": 0, "too_close_to_tell": 4}, "on_each_pair's_order": {"agree": 0, "disagree": 0, "too_close_to_tell": 6}}, "r²SCAN against HSE06": {"on_each_member's_sign": {"agree": 0, "disagree": 0, "too_close_to_tell": 4}, "on_each_pair's_order": {"agree": 0, "disagree": 0, "too_close_to_tell": 6}, "mean_difference": 1.25, "mean_absolute_difference_as_percent_of_the_mean_size": null, "mean_absolute_difference_in_changes_between_members_as_percent_of_their_mean_size": null}, "TASK against HSE06": {"on_each_member's_sign": {"agree": 0, "disagree": 0, "too_close_to_tell": 4}, "on_each_pair's_order": {"agree": 0, "disagree": 0, "too_close_to_tell": 6}, "mean_difference": 1.75, "mean_absolute_difference_as_percent_of_the_mean_size": null, "mean_absolute_difference_in_changes_between_members_as_percent_of_their_mean_size": null}, "LAK against HSE06": {"on_each_member's_sign": {"agree": 0, "disagree": 0, "too_close_to_tell": 3}, "on_each_pair's_order": {"agree": 0, "disagree": 0, "too_close_to_tell": 3}, "mean_difference": 2.0, "mean_absolute_difference_as_percent_of_the_mean_size": null, "mean_absolute_difference_in_changes_between_members_as_percent_of_their_mean_size": null}}}, {"quantity": "the lattice's mean linear strain over the dopants' density, in Å³", "methods_and_checks": ["r²SCAN in VASP 6.6.1 (our patched build): the stress of an ordered supercell, relaxed at the undoped lattice, over the host's stiffness. Against measured lattices, for 17 dopants in Si, Ge, diamond, GaAs, GaSb and two oxides, the median error in the strain over the dopants' density was 0.25 Å³, or 9%, with every sign right, which passed our check. In those oxides, Nb's in SrTiO₃ was 1% too large, and Sn's in In₂O₃ 37% too small. It has no layered host."], "members": [{"member": "Be", "r²SCAN": -3.27}, {"member": "C", "note": "In HSE06, r²SCAN, TASK and LAK it has a moment. In HSE06, TASK and LAK other states lie between the host's edges, so the cell's own gap is narrower.", "r²SCAN": -7.64}, {"member": "Mg", "r²SCAN": 2.37}, {"member": "Si", "r²SCAN": -2.53}, {"member": "Zn", "r²SCAN": -0.19}, {"member": "Ge", "note": "In HSE06, TASK and LAK it has a moment. In TASK and LAK its own states pin the Fermi level, so its carriers are a rough estimate, which is very sensitive to its bonds and the k-mesh. In HSE06 and r²SCAN its carriers are neither clearly free nor clearly bound.", "r²SCAN": -0.29}, {"member": "Cd", "note": "In LAK its carriers are neither clearly free nor clearly bound. In LAK a band edge isn't well defined. In HSE06, r²SCAN and TASK it mixes so much with the band that its mass is rough.", "r²SCAN": 2.86}, {"member": "Sn", "r²SCAN": 2.07}]}, {"quantity": "the scattering potential for holes, in eV Å³", "methods_and_checks": ["Plane-wave PAW calculations in VASP 6.6.1 (our patched build) of ordered supercells with the undoped lattice, on r²SCAN's structures (with rVV10 in a layered host), with no spin–orbit coupling. Our own script unfolds their bands onto the host's. The array folds host states near the valence edge onto each other, and the dopant's self-consistent potential mixes them. The scattering potential is the root-mean-square matrix element between those that first become nearly level, about 0.15 eV from the edge and 0.57 Å⁻¹ apart, times the cell's volume. Where a second band is nearly level at the same wavevector, the mean includes the element with it too, which may be zero by symmetry. In the Born approximation the rate of scattering between them goes as its square. It isn't a mobility, and says nothing of scattering between other states. It's left out where the dopant mixes them strongly with further levels. It hasn't been checked against measurements."], "members": [{"member": "Be", "HSE06": 31.0, "r²SCAN": 29.0, "TASK": 34.0, "LAK": 32.0}, {"member": "Mg", "HSE06": 64.0, "r²SCAN": 59.0, "TASK": 62.0, "LAK": 63.0}, {"member": "Zn", "HSE06": 66.0, "r²SCAN": 64.0, "TASK": 70.0, "LAK": 70.0}, {"member": "Cd", "note": "In LAK its carriers are neither clearly free nor clearly bound. In LAK a band edge isn't well defined. In HSE06, r²SCAN and TASK it mixes so much with the band that its mass is rough.", "HSE06": 100.0, "r²SCAN": 97.0, "TASK": 100.0}], "agreement": {"margin": 10.0, "all methods": {"on_each_member's_sign": {"agree": 4, "disagree": 0}, "on_each_pair's_order": {"agree": 5, "disagree": 0, "too_close_to_tell": 1}}, "r²SCAN against HSE06": {"on_each_member's_sign": {"agree": 4, "disagree": 0}, "on_each_pair's_order": {"agree": 5, "disagree": 0, "too_close_to_tell": 1}, "mean_difference": -3.0, "mean_absolute_difference_as_percent_of_the_mean_size": 4.6, "mean_absolute_difference_in_changes_between_members_as_percent_of_their_mean_size": 4.8}, "TASK against HSE06": {"on_each_member's_sign": {"agree": 4, "disagree": 0}, "on_each_pair's_order": {"agree": 5, "disagree": 0, "too_close_to_tell": 1}, "mean_difference": 1.25, "mean_absolute_difference_as_percent_of_the_mean_size": 3.4, "mean_absolute_difference_in_changes_between_members_as_percent_of_their_mean_size": 10.0}, "LAK against HSE06": {"on_each_member's_sign": {"agree": 3, "disagree": 0}, "on_each_pair's_order": {"agree": 2, "disagree": 0, "too_close_to_tell": 1}, "mean_difference": 1.33, "mean_absolute_difference_as_percent_of_the_mean_size": 3.7, "mean_absolute_difference_in_changes_between_members_as_percent_of_their_mean_size": 14.3}}}, {"quantity": "the gap between the cell's own filled and empty bands, at the undoped lattice, in eV", "methods_and_checks": ["Plane-wave PAW calculations in VASP 6.6.1 (our patched build) of ordered supercells with the undoped lattice, on r²SCAN's structures (with rVV10 in a layered host), with no spin–orbit coupling. Our own script unfolds their bands onto the host's. It's over the k-points that were run, and counts the dopant's own bands. It's negative where they overlap, and isn't given where the carriers are clearly free or a band is partly filled."], "members": [{"member": "C", "note": "In HSE06, r²SCAN, TASK and LAK it has a moment. In HSE06, TASK and LAK other states lie between the host's edges, so the cell's own gap is narrower.", "HSE06": 0.179, "TASK": 0.022, "LAK": 0.022}, {"member": "Ge", "note": "In HSE06, TASK and LAK it has a moment. In TASK and LAK its own states pin the Fermi level, so its carriers are a rough estimate, which is very sensitive to its bonds and the k-mesh. In HSE06 and r²SCAN its carriers are neither clearly free nor clearly bound.", "HSE06": -0.222}, {"member": "Cd", "note": "In LAK its carriers are neither clearly free nor clearly bound. In LAK a band edge isn't well defined. In HSE06, r²SCAN and TASK it mixes so much with the band that its mass is rough."}]}, {"quantity": "the Fermi level's depth into the conduction band, in eV", "methods_and_checks": ["Plane-wave PAW calculations in VASP 6.6.1 (our patched build) of ordered supercells with the undoped lattice, on r²SCAN's structures (with rVV10 in a layered host), with no spin–orbit coupling. Our own script unfolds their bands onto the host's. The rise of the absorption edge, or of the Fermi level over the valence edge, missed our check: for 10 donors in oxides and GaN, HSE06's was always above the measured one, by a median of 0.24 eV, or 82%, and the meta-GGAs' by 0.23 to 0.29 eV. It had the right order in 39 of the 41 pairs of one lab's samples that differ by over 0.05 eV. Between two shapes of cell, for 120 donors and acceptors in r²SCAN, the dopant's effect on the Fermi level differed by a median of 0.006 eV (2% of its depth), and for one in ten by over 0.04 eV (9%). Its effect on the mass differed by under 4% of the mass for nine in ten."], "members": [{"member": "Si", "HSE06": 0.343, "r²SCAN": 0.324, "TASK": 0.341, "LAK": 0.289}, {"member": "Ge", "note": "In HSE06, TASK and LAK it has a moment. In TASK and LAK its own states pin the Fermi level, so its carriers are a rough estimate, which is very sensitive to its bonds and the k-mesh. In HSE06 and r²SCAN its carriers are neither clearly free nor clearly bound.", "TASK": 0.124, "LAK": 0.136}, {"member": "Sn", "HSE06": 0.354, "r²SCAN": 0.335, "TASK": 0.341, "LAK": 0.302}], "agreement": {"margin": 0.03, "all methods": {"on_each_member's_sign": {"agree": 3, "disagree": 0}, "on_each_pair's_order": {"agree": 2, "disagree": 0, "too_close_to_tell": 1}}, "LAK against TASK": {"on_each_member's_sign": {"agree": 3, "disagree": 0}, "on_each_pair's_order": {"agree": 2, "disagree": 0, "too_close_to_tell": 1}, "mean_difference": -0.0263, "mean_absolute_difference_as_percent_of_the_mean_size": 12.8, "mean_absolute_difference_in_changes_between_members_as_percent_of_their_mean_size": 29.5}, "HSE06 against TASK": {"on_each_member's_sign": {"agree": 2, "disagree": 0}, "on_each_pair's_order": {"agree": 0, "disagree": 0, "too_close_to_tell": 1}, "mean_difference": 0.0075, "mean_absolute_difference_as_percent_of_the_mean_size": 2.2, "mean_absolute_difference_in_changes_between_members_as_percent_of_their_mean_size": null}, "r²SCAN against TASK": {"on_each_member's_sign": {"agree": 2, "disagree": 0}, "on_each_pair's_order": {"agree": 0, "disagree": 0, "too_close_to_tell": 1}, "mean_difference": -0.0115, "mean_absolute_difference_as_percent_of_the_mean_size": 3.4, "mean_absolute_difference_in_changes_between_members_as_percent_of_their_mean_size": null}}}, {"quantity": "the electrons' optical mass, in free electron masses", "methods_and_checks": ["Plane-wave PAW calculations in VASP 6.6.1 (our patched build) of ordered supercells with the undoped lattice, on r²SCAN's structures (with rVV10 in a layered host), with no spin–orbit coupling. Our own script unfolds their bands onto the host's. The masses missed our check against measured plasma energies: for 10 pairs of host and dopant, HSE06's median error was 32%, and the meta-GGAs' 19 to 34%. In HSE06, Mo in In₂O₃ got no mass, and counts as a miss. P in Ge was within 1%, Sn in In₂O₃ about 10% too light, C in GaAs 45% too heavy, and Nb in SrTiO₃ 65% too light. Two labs' masses for Al in ZnO themselves differ by a factor of 1.8. Between two shapes of cell, for 120 donors and acceptors in r²SCAN, the dopant's effect on the Fermi level differed by a median of 0.006 eV (2% of its depth), and for one in ten by over 0.04 eV (9%). Its effect on the mass differed by under 4% of the mass for nine in ten."], "members": [{"member": "Si", "HSE06": 0.419, "r²SCAN": 0.441, "TASK": 0.424, "LAK": 0.478}, {"member": "Ge", "note": "In HSE06, TASK and LAK it has a moment. In TASK and LAK its own states pin the Fermi level, so its carriers are a rough estimate, which is very sensitive to its bonds and the k-mesh. In HSE06 and r²SCAN its carriers are neither clearly free nor clearly bound."}, {"member": "Sn", "HSE06": 0.413, "r²SCAN": 0.438, "TASK": 0.458, "LAK": 0.478}], "agreement": {"margin": 0.03, "all methods": {"on_each_member's_sign": {"agree": 2, "disagree": 0}, "on_each_pair's_order": {"agree": 0, "disagree": 0, "too_close_to_tell": 1}}, "r²SCAN against HSE06": {"on_each_member's_sign": {"agree": 2, "disagree": 0}, "on_each_pair's_order": {"agree": 0, "disagree": 0, "too_close_to_tell": 1}, "mean_difference": 0.0235, "mean_absolute_difference_as_percent_of_the_mean_size": 5.6, "mean_absolute_difference_in_changes_between_members_as_percent_of_their_mean_size": null}, "TASK against HSE06": {"on_each_member's_sign": {"agree": 2, "disagree": 0}, "on_each_pair's_order": {"agree": 0, "disagree": 0, "too_close_to_tell": 1}, "mean_difference": 0.025, "mean_absolute_difference_as_percent_of_the_mean_size": 6.0, "mean_absolute_difference_in_changes_between_members_as_percent_of_their_mean_size": null}, "LAK against HSE06": {"on_each_member's_sign": {"agree": 2, "disagree": 0}, "on_each_pair's_order": {"agree": 0, "disagree": 0, "too_close_to_tell": 1}, "mean_difference": 0.062, "mean_absolute_difference_as_percent_of_the_mean_size": 14.9, "mean_absolute_difference_in_changes_between_members_as_percent_of_their_mean_size": null}}}, {"quantity": "the electrons' optical mass over that of the undoped host's rigid bands with as many, less one, in %", "methods_and_checks": ["Plane-wave PAW calculations in VASP 6.6.1 (our patched build) of ordered supercells with the undoped lattice, on r²SCAN's structures (with rVV10 in a layered host), with no spin–orbit coupling. Our own script unfolds their bands onto the host's. Between two shapes of cell, for 120 donors and acceptors in r²SCAN, the dopant's effect on the Fermi level differed by a median of 0.006 eV (2% of its depth), and for one in ten by over 0.04 eV (9%). Its effect on the mass differed by under 4% of the mass for nine in ten."], "members": [{"member": "Si", "HSE06": 3.0, "r²SCAN": 5.0, "TASK": 5.0, "LAK": 7.0}, {"member": "Ge", "note": "In HSE06, TASK and LAK it has a moment. In TASK and LAK its own states pin the Fermi level, so its carriers are a rough estimate, which is very sensitive to its bonds and the k-mesh. In HSE06 and r²SCAN its carriers are neither clearly free nor clearly bound."}, {"member": "Sn", "HSE06": 2.0, "r²SCAN": 4.0, "TASK": 14.0, "LAK": 7.0}], "agreement": {"margin": 8.0, "all methods": {"on_each_member's_sign": {"agree": 0, "disagree": 0, "too_close_to_tell": 2}, "on_each_pair's_order": {"agree": 0, "disagree": 0, "too_close_to_tell": 1}}, "r²SCAN against HSE06": {"on_each_member's_sign": {"agree": 0, "disagree": 0, "too_close_to_tell": 2}, "on_each_pair's_order": {"agree": 0, "disagree": 0, "too_close_to_tell": 1}, "mean_difference": 2.0, "mean_absolute_difference_as_percent_of_the_mean_size": null, "mean_absolute_difference_in_changes_between_members_as_percent_of_their_mean_size": null}, "TASK against HSE06": {"on_each_member's_sign": {"agree": 0, "disagree": 0, "too_close_to_tell": 2}, "on_each_pair's_order": {"agree": 0, "disagree": 0, "too_close_to_tell": 1}, "mean_difference": 7.0, "mean_absolute_difference_as_percent_of_the_mean_size": null, "mean_absolute_difference_in_changes_between_members_as_percent_of_their_mean_size": null}, "LAK against HSE06": {"on_each_member's_sign": {"agree": 0, "disagree": 0, "too_close_to_tell": 2}, "on_each_pair's_order": {"agree": 0, "disagree": 0, "too_close_to_tell": 1}, "mean_difference": 4.5, "mean_absolute_difference_as_percent_of_the_mean_size": null, "mean_absolute_difference_in_changes_between_members_as_percent_of_their_mean_size": null}}}]}